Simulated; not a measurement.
{"material": "amorphous Si₀.₈Ta₀.₂O₁.₂₈N₀.₅₅ on GaN", "family": "amorphous insulators on GaN and silicon carbide", "design": {"channel": "GaN", "host": "Si", "guest": "Ta", "share": 0.2, "nitrogen": 0.3}, "what": "one periodic stack of amorphous Si₀.₈Ta₀.₂O₁.₂₈N₀.₅₅ and GaN(0001), with two interfaces", "formula": "Ga120Ta9H18N147O63Si36", "method": "Quenched from the melt with the learned potential PET-MAD, and partly relaxed in r²SCAN with the channel's inner planes held. The barriers use this stack's line-up, HSE06 edges for the channel, and dielectric-dependent PBE0 edges for the vibrating glass. The channel is two mirrored halves, whose backs are capped with hydrogen and face each other across a gap.", "check_against_measurements": {"summary": "Barriers for holes were compared with 18 photoemission values from three groups, mostly of simple oxides on GaN. A change of insulator within one group's values was 0.63 eV off, against 1.03 eV for predicting no change, but among the metal oxides alone it was hardly better than predicting no change. Barriers for electrons failed the same check (1.6 eV off, no better than no change), and oxynitrides, the interface's own dipole and the other properties are unchecked.", "properties": {"barrier for holes": {"bar": "missed, with an error in a change of 0.63 eV, where 0.5 was allowed and predicting no change gives 1.03", "least_change_taken_as_resolved": "0.65 eV"}}, "failed": {"barrier for electrons": "an error in a change of 1.63 eV, against a bar of 0.50 and 1.60 for predicting no change"}}, "known_limit": "Against 12 measured cases on GaN and SiC, ten of this method's conduction edges were within about 0.8 eV, as often high as low. MgO's was about 3 eV too low, and that of an oxide of Al and Ti 1.5 eV too high. So a change in the barrier for electrons between insulators was no better than predicting none.", "caveats": ["By our own rule, a cell is partly crystallised if its cations' strongest Bragg peak is over half a perfect crystal's. Glassy ones have 0.15 to 0.4 of it, and some lie between.", "The hybrid's gaps of these glasses can miss those of real films by about 2 eV either way. Silica's is 9.9 eV against a measured 8.9 (Afanas'ev and Stesmans, 2000), and MgO's barriers on GaN are 2.3 eV for holes and 0.1 for electrons, against a measured 1.2 and 2.8 (Supardan and colleagues, 2019)."], "against_photoemission": "This very pair wasn't compared. In the check's SiO₂ on GaN, the barrier for holes is within 0.1 eV of the median of 2 series of measurements (whose values span 1.2 eV). Nitrogen moves the valence edge, and this design may miss by another amount.", "quench_ps": 13.8, "partly_crystallised": false, "strongest_bragg_peak_of_the_cations": 0.181, "barriers_ev": {"electrons": 0.994, "holes": 1.798}, "r2scan_gap_at_one_k_point_ev": 0.018, "largest_force_left_ev_angstrom": 0.098, "structure_from_learned_potential": {"lattice_angstrom": [[9.567, 5.524, 0.0], [-9.567, 5.524, 0.0], [0.0, 0.0, 48.187]], "sites_fractional": [["Ga", 0.0004, 0.5032, 0.5839], ["Ga", 0.1669, 0.8337, 0.5793], ["Ga", 0.9998, 0.0013, 0.5814], ["Ga", 0.1631, 0.3296, 0.5847], ["Ga", 0.334, 0.6637, 0.5816], ["Ga", 0.3386, 0.1684, 0.5842], ["Ga", 0.5025, 0.5043, 0.5831], ["Ga", 0.6693, 0.842, 0.5831], ["Ga", 0.5019, 0.0022, 0.5801], ["Ga", 0.6702, 0.3404, 0.5798], ["Ga", 0.8345, 0.6742, 0.5776], ["Ga", 0.8329, 0.1682, 0.5843], ["N", 0.1673, 0.6641, 0.5691], ["N", 0.3355, 0.0024, 0.5693], ["N", 0.1722, 0.1675, 0.5702], ["N", 0.331, 0.4932, 0.5695], ["N", 0.4988, 0.8352, 0.5686], ["N", 0.5005, 0.3368, 0.5693], ["N", 0.6661, 0.6736, 0.5685], ["N", 0.833, 0.0048, 0.5685], ["N", 0.6691, 0.171, 0.5691], ["N", 0.8371, 0.5053, 0.5681], ["N", 0.0016, 0.8383, 0.5672], ["N", 0.998, 0.3358, 0.5706], ["Ga", 0.1666, 0.6651, 0.5283], ["Ga", 0.334, 0.0012, 0.5281], ["Ga", 0.1681, 0.1674, 0.5291], ["Ga", 0.3325, 0.4979, 0.5288], ["Ga", 0.5, 0.8332, 0.5281], ["Ga", 0.4992, 0.3339, 0.5285], ["Ga", 0.6654, 0.6677, 0.528], ["Ga", 0.8328, 0.0005, 0.5284], ["Ga", 0.6681, 0.1672, 0.5282], ["Ga", 0.8346, 0.5003, 0.5276], ["Ga", 0.0003, 0.8349, 0.5271], ["Ga", 0.9998, 0.3335, 0.5293], ["N", 0.0, 0.5, 0.5151], ["N", 0.1667, 0.8333, 0.5151], ["N", 0.0, 0.0, 0.5151], ["N", 0.1667, 0.3333, 0.5151], ["N", 0.3333, 0.6667, 0.5151], ["N", 0.3333, 0.1667, 0.5151], ["N", 0.5, 0.5, 0.5151], ["N", 0.6667, 0.8333, 0.5151], ["N", 0.5, 0.0, 0.5151], ["N", 0.6667, 0.3333, 0.5151], ["N", 0.8333, 0.6667, 0.5151], ["N", 0.8333, 0.1667, 0.5151], ["Ga", 0.0, 0.5, 0.4745], ["Ga", 0.1667, 0.8333, 0.4745], ["Ga", 0.0, 0.0, 0.4745], ["Ga", 0.1667, 0.3333, 0.4745], ["Ga", 0.3333, 0.6667, 0.4745], ["Ga", 0.3333, 0.1667, 0.4745], ["Ga", 0.5, 0.5, 0.4745], ["Ga", 0.6667, 0.8333, 0.4745], ["Ga", 0.5, 0.0, 0.4745], ["Ga", 0.6667, 0.3333, 0.4745], ["Ga", 0.8333, 0.6667, 0.4745], ["Ga", 0.8333, 0.1667, 0.4745], ["N", 0.1667, 0.6667, 0.4612], ["N", 0.3333, 1.0, 0.4612], ["N", 0.1667, 0.1667, 0.4612], ["N", 0.3333, 0.5, 0.4612], ["N", 0.5, 0.8333, 0.4612], ["N", 0.5, 0.3333, 0.4612], ["N", 0.6667, 0.6667, 0.4612], ["N", 0.8333, 1.0, 0.4612], ["N", 0.6667, 0.1667, 0.4612], ["N", 0.8333, 0.5, 0.4612], ["N", 0.0, 0.8333, 0.4612], ["N", 1.0, 0.3333, 0.4612], ["Ga", 0.1667, 0.6667, 0.4206], ["Ga", 0.3333, 1.0, 0.4206], ["Ga", 0.1667, 0.1667, 0.4206], ["Ga", 0.3333, 0.5, 0.4206], ["Ga", 0.5, 0.8333, 0.4206], ["Ga", 0.5, 0.3333, 0.4206], ["Ga", 0.6667, 0.6667, 0.4206], ["Ga", 0.8333, 1.0, 0.4206], ["Ga", 0.6667, 0.1667, 0.4206], ["Ga", 0.8333, 0.5, 0.4206], ["Ga", 0.0, 0.8333, 0.4206], ["Ga", 1.0, 0.3333, 0.4206], ["N", 0.0, 0.5, 0.4073], ["N", 0.1667, 0.8333, 0.4073], ["N", 0.0, 0.0, 0.4073], ["N", 0.1667, 0.3333, 0.4073], ["N", 0.3333, 0.6667, 0.4073], ["N", 0.3333, 0.1667, 0.4073], ["N", 0.5, 0.5, 0.4073], ["N", 0.6667, 0.8333, 0.4073], ["N", 0.5, 0.0, 0.4073], ["N", 0.6667, 0.3333, 0.4073], ["N", 0.8333, 0.6667, 0.4073], ["N", 0.8333, 0.1667, 0.4073], ["Ga", 0.0, 0.5, 0.3667], ["Ga", 0.1667, 0.8333, 0.3667], ["Ga", 0.0, 0.0, 0.3667], ["Ga", 0.1667, 0.3333, 0.3667], ["Ga", 0.3333, 0.6667, 0.3667], ["Ga", 0.3333, 0.1667, 0.3667], ["Ga", 0.5, 0.5, 0.3667], ["Ga", 0.6667, 0.8333, 0.3667], ["Ga", 0.5, 0.0, 0.3667], ["Ga", 0.6667, 0.3333, 0.3667], ["Ga", 0.8333, 0.6667, 0.3667], ["Ga", 0.8333, 0.1667, 0.3667], ["N", 0.1667, 0.6667, 0.3534], ["N", 0.3333, 1.0, 0.3534], ["N", 0.1667, 0.1667, 0.3534], ["N", 0.3333, 0.5, 0.3534], ["N", 0.5, 0.8333, 0.3534], ["N", 0.5, 0.3333, 0.3534], ["N", 0.6667, 0.6667, 0.3534], ["N", 0.8333, 1.0, 0.3534], ["N", 0.6667, 0.1667, 0.3534], ["N", 0.8333, 0.5, 0.3534], ["N", 0.0, 0.8333, 0.3534], ["N", 1.0, 0.3333, 0.3534], ["H", 0.3333, 1.0, 0.3322], ["H", 0.1667, 0.1667, 0.3322], ["H", 0.3333, 0.5, 0.3322], ["H", 0.5, 0.8333, 0.3322], ["H", 0.6667, 0.6667, 0.3322], ["H", 0.6667, 0.1667, 0.3322], ["H", 0.8333, 0.5, 0.3322], ["H", 0.0, 0.8333, 0.3322], ["H", 1.0, 0.3333, 0.3322], ["Ga", 0.9967, 0.5002, 0.0039], ["Ga", 0.1665, 0.8445, 0.9996], ["Ga", 0.0262, 0.9943, 0.9979], ["Ga", 0.1662, 0.3298, 0.0008], ["Ga", 0.3242, 0.6617, 0.0019], ["Ga", 0.3393, 0.1704, 0.0042], ["Ga", 0.5007, 0.5097, 0.9987], ["Ga", 0.6733, 0.846, 0.0013], ["Ga", 0.4968, 0.9956, 0.9967], ["Ga", 0.6663, 0.3354, 0.9996], ["Ga", 0.8339, 0.668, 0.0], ["Ga", 0.8417, 0.1695, 0.9996], ["N", 0.1648, 0.6738, 0.0127], ["N", 0.3421, 0.0044, 0.0147], ["N", 0.1705, 0.1671, 0.0143], ["N", 0.3314, 0.4995, 0.0137], ["N", 0.4943, 0.8298, 0.0125], ["N", 0.5041, 0.3439, 0.0135], ["N", 0.6657, 0.6728, 0.0122], ["N", 0.8519, 0.0051, 0.0124], ["N", 0.6671, 0.1646, 0.0108], ["N", 0.8297, 0.4991, 0.0144], ["N", 0.9961, 0.8264, 0.0154], ["N", 0.0044, 0.3356, 0.0142], ["Ga", 0.1668, 0.6689, 0.054], ["Ga", 0.335, 0.9999, 0.0543], ["Ga", 0.1657, 0.1656, 0.0544], ["Ga", 0.3335, 0.4996, 0.0541], ["Ga", 0.4993, 0.8338, 0.0535], ["Ga", 0.5014, 0.3358, 0.054], ["Ga", 0.6666, 0.6674, 0.0534], ["Ga", 0.8374, 0.0011, 0.0531], ["Ga", 0.666, 0.1658, 0.0526], ["Ga", 0.8319, 0.5, 0.0543], ["Ga", 0.9993, 0.833, 0.0545], ["Ga", 0.0004, 0.3326, 0.0544], ["N", 0.0, 0.5, 0.0672], ["N", 0.1667, 0.8333, 0.0672], ["N", 0.0, 0.0, 0.0672], ["N", 0.1667, 0.3333, 0.0672], ["N", 0.3333, 0.6667, 0.0672], ["N", 0.3333, 0.1667, 0.0672], ["N", 0.5, 0.5, 0.0672], ["N", 0.6667, 0.8333, 0.0672], ["N", 0.5, 0.0, 0.0672], ["N", 0.6667, 0.3333, 0.0672], ["N", 0.8333, 0.6667, 0.0672], ["N", 0.8333, 0.1667, 0.0672], ["Ga", 0.0, 0.5, 0.1078], ["Ga", 0.1667, 0.8333, 0.1078], ["Ga", 0.0, 0.0, 0.1078], ["Ga", 0.1667, 0.3333, 0.1078], ["Ga", 0.3333, 0.6667, 0.1078], ["Ga", 0.3333, 0.1667, 0.1078], ["Ga", 0.5, 0.5, 0.1078], ["Ga", 0.6667, 0.8333, 0.1078], ["Ga", 0.5, 0.0, 0.1078], ["Ga", 0.6667, 0.3333, 0.1078], ["Ga", 0.8333, 0.6667, 0.1078], ["Ga", 0.8333, 0.1667, 0.1078], ["N", 0.1667, 0.6667, 0.1211], ["N", 0.3333, 1.0, 0.1211], ["N", 0.1667, 0.1667, 0.1211], ["N", 0.3333, 0.5, 0.1211], ["N", 0.5, 0.8333, 0.1211], ["N", 0.5, 0.3333, 0.1211], ["N", 0.6667, 0.6667, 0.1211], ["N", 0.8333, 1.0, 0.1211], ["N", 0.6667, 0.1667, 0.1211], ["N", 0.8333, 0.5, 0.1211], ["N", 0.0, 0.8333, 0.1211], ["N", 1.0, 0.3333, 0.1211], ["Ga", 0.1667, 0.6667, 0.1617], ["Ga", 0.3333, 1.0, 0.1617], ["Ga", 0.1667, 0.1667, 0.1617], ["Ga", 0.3333, 0.5, 0.1617], ["Ga", 0.5, 0.8333, 0.1617], ["Ga", 0.5, 0.3333, 0.1617], ["Ga", 0.6667, 0.6667, 0.1617], ["Ga", 0.8333, 1.0, 0.1617], ["Ga", 0.6667, 0.1667, 0.1617], ["Ga", 0.8333, 0.5, 0.1617], ["Ga", 0.0, 0.8333, 0.1617], ["Ga", 1.0, 0.3333, 0.1617], ["N", 0.0, 0.5, 0.175], ["N", 0.1667, 0.8333, 0.175], ["N", 0.0, 0.0, 0.175], ["N", 0.1667, 0.3333, 0.175], ["N", 0.3333, 0.6667, 0.175], ["N", 0.3333, 0.1667, 0.175], ["N", 0.5, 0.5, 0.175], ["N", 0.6667, 0.8333, 0.175], ["N", 0.5, 0.0, 0.175], ["N", 0.6667, 0.3333, 0.175], ["N", 0.8333, 0.6667, 0.175], ["N", 0.8333, 0.1667, 0.175], ["Ga", 0.0, 0.5, 0.2156], ["Ga", 0.1667, 0.8333, 0.2156], ["Ga", 0.0, 0.0, 0.2156], ["Ga", 0.1667, 0.3333, 0.2156], ["Ga", 0.3333, 0.6667, 0.2156], ["Ga", 0.3333, 0.1667, 0.2156], ["Ga", 0.5, 0.5, 0.2156], ["Ga", 0.6667, 0.8333, 0.2156], ["Ga", 0.5, 0.0, 0.2156], ["Ga", 0.6667, 0.3333, 0.2156], ["Ga", 0.8333, 0.6667, 0.2156], ["Ga", 0.8333, 0.1667, 0.2156], ["N", 0.1667, 0.6667, 0.2289], ["N", 0.3333, 1.0, 0.2289], ["N", 0.1667, 0.1667, 0.2289], ["N", 0.3333, 0.5, 0.2289], ["N", 0.5, 0.8333, 0.2289], ["N", 0.5, 0.3333, 0.2289], ["N", 0.6667, 0.6667, 0.2289], ["N", 0.8333, 1.0, 0.2289], ["N", 0.6667, 0.1667, 0.2289], ["N", 0.8333, 0.5, 0.2289], ["N", 0.0, 0.8333, 0.2289], ["N", 1.0, 0.3333, 0.2289], ["H", 0.3333, 1.0, 0.25], ["H", 0.1667, 0.1667, 0.25], ["H", 0.3333, 0.5, 0.25], ["H", 0.5, 0.8333, 0.25], ["H", 0.6667, 0.6667, 0.25], ["H", 0.6667, 0.1667, 0.25], ["H", 0.8333, 0.5, 0.25], ["H", 0.0, 0.8333, 0.25], ["H", 1.0, 0.3333, 0.25], ["N", 0.9743, 0.5249, 0.6253], ["N", 0.6707, 0.0363, 0.9209], ["Si", 0.2797, 0.1643, 0.9017], ["Si", 0.0398, 0.2672, 0.8348], ["O", 0.6874, 0.5821, 0.9045], ["O", 0.9731, 0.0023, 0.6186], ["O", 0.7567, 0.2364, 0.7126], ["N", 0.8232, 0.1455, 0.6263], ["Si", 0.1436, 0.0932, 0.8166], ["O", 0.8741, 0.1672, 0.8389], ["O", 0.8083, 0.468, 0.8161], ["Ta", 0.7355, 0.5181, 0.9389], ["O", 0.9838, 0.4762, 0.9658], ["O", 0.1465, 0.4948, 0.7669], ["N", 0.6658, 0.3551, 0.6207], ["N", 0.9317, 0.7514, 0.8344], ["O", 0.0892, 0.6529, 0.8227], ["N", 0.6238, 0.9744, 0.6732], ["O", 0.4706, 0.7169, 0.8535], ["O", 0.423, 0.7249, 0.7577], ["Si", 0.885, 0.4149, 0.8895], ["O", 0.3675, 0.2049, 0.9636], ["Si", 0.0383, 0.53, 0.7508], ["O", 0.319, 0.0593, 0.9176], ["Si", 0.0147, 0.8649, 0.8613], ["O", 0.5655, 0.7863, 0.7132], ["O", 0.9774, 0.19, 0.7139], ["O", 0.9312, 0.3427, 0.6738], ["O", 0.6281, 0.7804, 0.8968], ["O", 0.357, 0.6388, 0.6182], ["O", 0.6536, 0.3601, 0.9617], ["O", 0.3367, 0.3088, 0.9183], ["Ta", 0.8691, 0.729, 0.6853], ["Si", 0.3892, 0.5969, 0.9419], ["O", 0.5565, 0.6818, 0.8046], ["O", 0.1462, 0.704, 0.9242], ["O", 0.7607, 0.2572, 0.8833], ["O", 0.9146, 0.5307, 0.8652], ["N", 0.4221, 0.8565, 0.8974], ["O", 0.8985, 0.1114, 0.8913], ["O", 0.0739, 0.9625, 0.7958], ["O", 0.5478, 0.0507, 0.622], ["N", 0.3158, 0.213, 0.8175], ["N", 0.99, 0.9271, 0.7078], ["Si", 0.9462, 0.0052, 0.9046], ["Si", 0.9268, 0.5946, 0.8338], ["N", 0.1184, 0.9317, 0.7213], ["O", 0.4838, 0.7637, 0.9411], ["Si", 0.504, 0.6753, 0.6316], ["O", 0.2592, 0.5855, 0.9625], ["O", 0.6719, 0.9386, 0.9691], ["Si", 0.7444, 0.0167, 0.8303], ["O", 0.8706, 0.7499, 0.7779], ["Ta", 0.8298, 0.3964, 0.6492], ["Si", 0.002, 0.6928, 0.631], ["Si", 0.5955, 0.0787, 0.7776], ["O", 0.0895, 0.0207, 0.8473], ["Si", 0.9813, 0.1387, 0.6328], ["Ta", 0.0935, 0.5163, 0.9358], ["N", 0.5533, 0.5505, 0.6231], ["Si", 0.9147, 0.8399, 0.8064], ["O", 0.1419, 0.8388, 0.8733], ["Si", 0.7473, 0.1045, 0.8892], ["O", 0.4864, 0.6801, 0.6652], ["O", 0.2046, 0.5917, 0.8638], ["O", 0.6878, 0.8432, 0.7606], ["N", 0.6319, 0.8462, 0.6225], ["Si", 0.536, 0.6316, 0.8377], ["Si", 0.5439, 0.8349, 0.8774], ["Ta", 0.2281, 0.7461, 0.8895], ["Si", 0.1849, 0.4442, 0.8848], ["N", 0.4616, 0.5031, 0.9571], ["O", 0.9921, 0.1102, 0.6659], ["Si", 0.5329, 0.1898, 0.6334], ["N", 0.3804, 0.4179, 0.7725], ["O", 0.2986, 0.5877, 0.8146], ["Si", 0.3272, 0.3081, 0.8475], ["Si", 0.686, 0.5248, 0.6321], ["N", 0.7665, 0.5245, 0.6634], ["Si", 0.5033, 0.9174, 0.9329], ["O", 0.7369, 0.2323, 0.7829], ["O", 0.187, 0.3026, 0.963], ["O", 0.618, 0.3885, 0.7789], ["N", 0.8285, 0.6626, 0.9614], ["N", 0.6287, 0.976, 0.8019], ["O", 0.0991, 0.6988, 0.7495], ["Si", 0.6662, 0.8456, 0.7934], ["Ta", 0.5845, 0.0892, 0.701], ["O", 0.1103, 0.2831, 0.6215], ["Si", 0.272, 0.0899, 0.7182], ["O", 0.0376, 0.4065, 0.8259], ["N", 0.8528, 0.6432, 0.7198], ["Si", 0.5635, 0.8476, 0.7427], ["N", 0.4281, 0.9746, 0.9571], ["N", 0.659, 0.988, 0.8622], ["N", 0.0292, 0.4062, 0.899], ["O", 0.1344, 0.8138, 0.6163], ["O", 0.3519, 0.2205, 0.8716], ["O", 0.8761, 0.4861, 0.9185], ["Si", 0.3084, 0.0321, 0.9517], ["Si", 0.7851, 0.0417, 0.9469], ["Ta", 0.4203, 0.2653, 0.7802], ["O", 0.8822, 0.9771, 0.9355], ["O", 0.6777, 0.6698, 0.8539], ["O", 0.8922, 0.4809, 0.7662], ["O", 0.2099, 0.1743, 0.7007], ["N", 0.8972, 0.8523, 0.8861], ["N", 0.1555, 0.949, 0.969], ["Si", 0.762, 0.3892, 0.786], ["O", 0.3862, 0.1633, 0.6224], ["Si", 0.3355, 0.3295, 0.9514], ["O", 0.447, 0.4653, 0.841], ["Ta", 0.3335, 0.5536, 0.7771], ["O", 0.599, 0.204, 0.6652], ["Si", 0.6631, 0.0024, 0.6359], ["Ta", 0.979, 0.7751, 0.7438], ["Si", 0.1617, 0.5635, 0.8298], ["O", 0.0192, 0.7491, 0.663], ["O", 0.406, 0.0812, 0.7057], ["O", 0.0117, 0.4474, 0.7221], ["N", 0.8064, 0.9067, 0.8154], ["Si", 0.7247, 0.7163, 0.8861], ["O", 0.1126, 0.0864, 0.9022], ["O", 0.8401, 0.6641, 0.6181], ["Si", 0.0393, 0.1019, 0.6966], ["N", 0.2823, 0.5343, 0.9127], ["O", 0.3214, 0.1643, 0.7485], ["O", 0.8781, 0.1901, 0.9615], ["Si", 0.9252, 0.3008, 0.706], ["O", 0.7488, 0.7994, 0.6771], ["O", 0.075, 0.1914, 0.8104], ["N", 0.576, 0.0077, 0.7426], ["N", 0.181, 0.3294, 0.859], ["Si", 0.6083, 0.8123, 0.6812], ["O", 0.47, 0.1092, 0.7843]]}, "structure_after_r2scan": {"lattice_angstrom": [[9.567, 5.524, 0.0], [-9.567, 5.524, 0.0], [0.0, 0.0, 48.187]], "sites_fractional": [["Ga", 0.9973, 0.5002, 0.5851], ["Ga", 0.1645, 0.8308, 0.58], ["Ga", 0.9988, 0.9999, 0.5813], ["Ga", 0.1618, 0.3288, 0.5839], ["Ga", 0.3325, 0.6625, 0.5814], ["Ga", 0.3369, 0.1664, 0.5842], ["Ga", 0.5006, 0.5022, 0.5831], ["Ga", 0.6676, 0.8397, 0.583], ["Ga", 0.501, 0.0006, 0.5806], ["Ga", 0.6687, 0.3389, 0.5801], ["Ga", 0.8328, 0.6721, 0.5781], ["Ga", 0.8314, 0.1657, 0.5843], ["N", 0.1648, 0.6614, 0.5693], ["N", 0.3335, 0.9994, 0.5695], ["N", 0.1713, 0.1661, 0.5698], ["N", 0.3303, 0.4925, 0.5692], ["N", 0.4975, 0.8341, 0.5684], ["N", 0.4988, 0.3351, 0.5691], ["N", 0.665, 0.6717, 0.5684], ["N", 0.8317, 0.0026, 0.5683], ["N", 0.6678, 0.1695, 0.569], ["N", 0.8355, 0.5039, 0.5681], ["N", 0.0, 0.8362, 0.5673], ["N", 0.996, 0.3345, 0.5704], ["Ga", 0.166, 0.6646, 0.5286], ["Ga", 0.3336, 0.0006, 0.5284], ["Ga", 0.1681, 0.1673, 0.5291], ["Ga", 0.3326, 0.4979, 0.5287], ["Ga", 0.4998, 0.8333, 0.5281], ["Ga", 0.4989, 0.3337, 0.5285], ["Ga", 0.6656, 0.6676, 0.5281], ["Ga", 0.8326, 0.0003, 0.5284], ["Ga", 0.668, 0.1671, 0.5283], ["Ga", 0.8346, 0.5002, 0.5279], ["Ga", 0.0001, 0.8346, 0.5274], ["Ga", 0.9993, 0.3337, 0.5294], ["N", 0.0, 0.5, 0.5151], ["N", 0.1667, 0.8333, 0.5151], ["N", 0.0, 0.0, 0.5151], ["N", 0.1667, 0.3333, 0.5151], ["N", 0.3333, 0.6667, 0.5151], ["N", 0.3333, 0.1667, 0.5151], ["N", 0.5, 0.5, 0.5151], ["N", 0.6667, 0.8333, 0.5151], ["N", 0.5, 0.0, 0.5151], ["N", 0.6667, 0.3333, 0.5151], ["N", 0.8333, 0.6667, 0.5151], ["N", 0.8333, 0.1667, 0.5151], ["Ga", 0.0, 0.5, 0.4745], ["Ga", 0.1667, 0.8333, 0.4745], ["Ga", 0.0, 0.0, 0.4745], ["Ga", 0.1667, 0.3333, 0.4745], ["Ga", 0.3333, 0.6667, 0.4745], ["Ga", 0.3333, 0.1667, 0.4745], ["Ga", 0.5, 0.5, 0.4745], ["Ga", 0.6667, 0.8333, 0.4745], ["Ga", 0.5, 0.0, 0.4745], ["Ga", 0.6667, 0.3333, 0.4745], ["Ga", 0.8333, 0.6667, 0.4745], ["Ga", 0.8333, 0.1667, 0.4745], ["N", 0.1667, 0.6667, 0.4612], ["N", 0.3333, 1.0, 0.4612], ["N", 0.1667, 0.1667, 0.4612], ["N", 0.3333, 0.5, 0.4612], ["N", 0.5, 0.8333, 0.4612], ["N", 0.5, 0.3333, 0.4612], ["N", 0.6667, 0.6667, 0.4612], ["N", 0.8333, 1.0, 0.4612], ["N", 0.6667, 0.1667, 0.4612], ["N", 0.8333, 0.5, 0.4612], ["N", 0.0, 0.8333, 0.4612], ["N", 1.0, 0.3333, 0.4612], ["Ga", 0.1667, 0.6667, 0.4206], ["Ga", 0.3333, 1.0, 0.4206], ["Ga", 0.1667, 0.1667, 0.4206], ["Ga", 0.3333, 0.5, 0.4206], ["Ga", 0.5, 0.8333, 0.4206], ["Ga", 0.5, 0.3333, 0.4206], ["Ga", 0.6667, 0.6667, 0.4206], ["Ga", 0.8333, 1.0, 0.4206], ["Ga", 0.6667, 0.1667, 0.4206], ["Ga", 0.8333, 0.5, 0.4206], ["Ga", 0.0, 0.8333, 0.4206], ["Ga", 1.0, 0.3333, 0.4206], ["N", 0.0, 0.5, 0.4073], ["N", 0.1667, 0.8333, 0.4073], ["N", 0.0, 0.0, 0.4073], ["N", 0.1667, 0.3333, 0.4073], ["N", 0.3333, 0.6667, 0.4073], ["N", 0.3333, 0.1667, 0.4073], ["N", 0.5, 0.5, 0.4073], ["N", 0.6667, 0.8333, 0.4073], ["N", 0.5, 0.0, 0.4073], ["N", 0.6667, 0.3333, 0.4073], ["N", 0.8333, 0.6667, 0.4073], ["N", 0.8333, 0.1667, 0.4073], ["Ga", 0.0, 0.5, 0.3667], ["Ga", 0.1667, 0.8333, 0.3667], ["Ga", 0.0, 0.0, 0.3667], ["Ga", 0.1667, 0.3333, 0.3667], ["Ga", 0.3333, 0.6667, 0.3667], ["Ga", 0.3333, 0.1667, 0.3667], ["Ga", 0.5, 0.5, 0.3667], ["Ga", 0.6667, 0.8333, 0.3667], ["Ga", 0.5, 0.0, 0.3667], ["Ga", 0.6667, 0.3333, 0.3667], ["Ga", 0.8333, 0.6667, 0.3667], ["Ga", 0.8333, 0.1667, 0.3667], ["N", 0.1667, 0.6667, 0.3534], ["N", 0.3333, 1.0, 0.3534], ["N", 0.1667, 0.1667, 0.3534], ["N", 0.3333, 0.5, 0.3534], ["N", 0.5, 0.8333, 0.3534], ["N", 0.5, 0.3333, 0.3534], ["N", 0.6667, 0.6667, 0.3534], ["N", 0.8333, 1.0, 0.3534], ["N", 0.6667, 0.1667, 0.3534], ["N", 0.8333, 0.5, 0.3534], ["N", 0.0, 0.8333, 0.3534], ["N", 1.0, 0.3333, 0.3534], ["H", 0.3333, 1.0, 0.3322], ["H", 0.1667, 0.1667, 0.3322], ["H", 0.3333, 0.5, 0.3322], ["H", 0.5, 0.8333, 0.3322], ["H", 0.6667, 0.6667, 0.3322], ["H", 0.6667, 0.1667, 0.3322], ["H", 0.8333, 0.5, 0.3322], ["H", 0.0, 0.8333, 0.3322], ["H", 1.0, 0.3333, 0.3322], ["Ga", 0.9962, 0.4983, 0.0023], ["Ga", 0.1653, 0.8412, 0.9995], ["Ga", 0.0267, 0.9929, 0.9976], ["Ga", 0.1665, 0.3274, 0.0006], ["Ga", 0.323, 0.6582, 0.0013], ["Ga", 0.3387, 0.1666, 0.0039], ["Ga", 0.499, 0.5054, 0.9984], ["Ga", 0.6726, 0.8432, 0.0014], ["Ga", 0.4965, 0.9919, 0.9964], ["Ga", 0.6664, 0.3332, 0.9994], ["Ga", 0.8335, 0.6658, 0.9994], ["Ga", 0.8414, 0.1674, 0.9993], ["N", 0.1642, 0.671, 0.0125], ["N", 0.3419, 0.0015, 0.0147], ["N", 0.1708, 0.1644, 0.0145], ["N", 0.3312, 0.4972, 0.0138], ["N", 0.4933, 0.8267, 0.0126], ["N", 0.5035, 0.3408, 0.0133], ["N", 0.6649, 0.6698, 0.0119], ["N", 0.8517, 0.0034, 0.0124], ["N", 0.6668, 0.1624, 0.0108], ["N", 0.8297, 0.4973, 0.0141], ["N", 0.9951, 0.8243, 0.0153], ["N", 0.0045, 0.3343, 0.0137], ["Ga", 0.1664, 0.6684, 0.0537], ["Ga", 0.3349, 0.9996, 0.0543], ["Ga", 0.1657, 0.1653, 0.0544], ["Ga", 0.3335, 0.4994, 0.054], ["Ga", 0.4986, 0.8332, 0.0534], ["Ga", 0.5013, 0.3355, 0.0538], ["Ga", 0.6665, 0.6669, 0.0531], ["Ga", 0.8377, 0.0011, 0.053], ["Ga", 0.6658, 0.1654, 0.0524], ["Ga", 0.8322, 0.5, 0.054], ["Ga", 0.9989, 0.8327, 0.0544], ["Ga", 0.0005, 0.3329, 0.054], ["N", 0.0, 0.5, 0.0672], ["N", 0.1667, 0.8333, 0.0672], ["N", 0.0, 0.0, 0.0672], ["N", 0.1667, 0.3333, 0.0672], ["N", 0.3333, 0.6667, 0.0672], ["N", 0.3333, 0.1667, 0.0672], ["N", 0.5, 0.5, 0.0672], ["N", 0.6667, 0.8333, 0.0672], ["N", 0.5, 0.0, 0.0672], ["N", 0.6667, 0.3333, 0.0672], ["N", 0.8333, 0.6667, 0.0672], ["N", 0.8333, 0.1667, 0.0672], ["Ga", 0.0, 0.5, 0.1078], ["Ga", 0.1667, 0.8333, 0.1078], ["Ga", 0.0, 0.0, 0.1078], ["Ga", 0.1667, 0.3333, 0.1078], ["Ga", 0.3333, 0.6667, 0.1078], ["Ga", 0.3333, 0.1667, 0.1078], ["Ga", 0.5, 0.5, 0.1078], ["Ga", 0.6667, 0.8333, 0.1078], ["Ga", 0.5, 0.0, 0.1078], ["Ga", 0.6667, 0.3333, 0.1078], ["Ga", 0.8333, 0.6667, 0.1078], ["Ga", 0.8333, 0.1667, 0.1078], ["N", 0.1667, 0.6667, 0.1211], ["N", 0.3333, 1.0, 0.1211], ["N", 0.1667, 0.1667, 0.1211], ["N", 0.3333, 0.5, 0.1211], ["N", 0.5, 0.8333, 0.1211], ["N", 0.5, 0.3333, 0.1211], ["N", 0.6667, 0.6667, 0.1211], ["N", 0.8333, 1.0, 0.1211], ["N", 0.6667, 0.1667, 0.1211], ["N", 0.8333, 0.5, 0.1211], ["N", 0.0, 0.8333, 0.1211], ["N", 1.0, 0.3333, 0.1211], ["Ga", 0.1667, 0.6667, 0.1617], ["Ga", 0.3333, 1.0, 0.1617], ["Ga", 0.1667, 0.1667, 0.1617], ["Ga", 0.3333, 0.5, 0.1617], ["Ga", 0.5, 0.8333, 0.1617], ["Ga", 0.5, 0.3333, 0.1617], ["Ga", 0.6667, 0.6667, 0.1617], ["Ga", 0.8333, 1.0, 0.1617], ["Ga", 0.6667, 0.1667, 0.1617], ["Ga", 0.8333, 0.5, 0.1617], ["Ga", 0.0, 0.8333, 0.1617], ["Ga", 1.0, 0.3333, 0.1617], ["N", 0.0, 0.5, 0.175], ["N", 0.1667, 0.8333, 0.175], ["N", 0.0, 0.0, 0.175], ["N", 0.1667, 0.3333, 0.175], ["N", 0.3333, 0.6667, 0.175], ["N", 0.3333, 0.1667, 0.175], ["N", 0.5, 0.5, 0.175], ["N", 0.6667, 0.8333, 0.175], ["N", 0.5, 0.0, 0.175], ["N", 0.6667, 0.3333, 0.175], ["N", 0.8333, 0.6667, 0.175], ["N", 0.8333, 0.1667, 0.175], ["Ga", 0.0, 0.5, 0.2156], ["Ga", 0.1667, 0.8333, 0.2156], ["Ga", 0.0, 0.0, 0.2156], ["Ga", 0.1667, 0.3333, 0.2156], ["Ga", 0.3333, 0.6667, 0.2156], ["Ga", 0.3333, 0.1667, 0.2156], ["Ga", 0.5, 0.5, 0.2156], ["Ga", 0.6667, 0.8333, 0.2156], ["Ga", 0.5, 0.0, 0.2156], ["Ga", 0.6667, 0.3333, 0.2156], ["Ga", 0.8333, 0.6667, 0.2156], ["Ga", 0.8333, 0.1667, 0.2156], ["N", 0.1667, 0.6667, 0.2289], ["N", 0.3333, 1.0, 0.2289], ["N", 0.1667, 0.1667, 0.2289], ["N", 0.3333, 0.5, 0.2289], ["N", 0.5, 0.8333, 0.2289], ["N", 0.5, 0.3333, 0.2289], ["N", 0.6667, 0.6667, 0.2289], ["N", 0.8333, 1.0, 0.2289], ["N", 0.6667, 0.1667, 0.2289], ["N", 0.8333, 0.5, 0.2289], ["N", 0.0, 0.8333, 0.2289], ["N", 1.0, 0.3333, 0.2289], ["H", 0.3333, 1.0, 0.25], ["H", 0.1667, 0.1667, 0.25], ["H", 0.3333, 0.5, 0.25], ["H", 0.5, 0.8333, 0.25], ["H", 0.6667, 0.6667, 0.25], ["H", 0.6667, 0.1667, 0.25], ["H", 0.8333, 0.5, 0.25], ["H", 0.0, 0.8333, 0.25], ["H", 1.0, 0.3333, 0.25], ["N", 0.9622, 0.5143, 0.6255], ["N", 0.6671, 0.0252, 0.9212], ["Si", 0.2727, 0.1517, 0.9019], ["Si", 0.0329, 0.2534, 0.8355], ["O", 0.682, 0.5662, 0.9045], ["O", 0.9771, 0.0033, 0.6184], ["O", 0.7512, 0.2168, 0.7147], ["N", 0.8222, 0.1389, 0.6254], ["Si", 0.1334, 0.0779, 0.817], ["O", 0.8665, 0.1515, 0.8386], ["O", 0.8017, 0.4571, 0.8155], ["Ta", 0.7408, 0.5125, 0.9388], ["O", 0.9783, 0.4823, 0.9646], ["O", 0.1392, 0.4702, 0.7673], ["N", 0.6589, 0.3533, 0.6204], ["N", 0.923, 0.7354, 0.8349], ["O", 0.0817, 0.6373, 0.822], ["N", 0.6227, 0.9696, 0.6723], ["O", 0.4634, 0.7043, 0.8536], ["O", 0.4122, 0.7039, 0.7568], ["Si", 0.8847, 0.4016, 0.8896], ["O", 0.3695, 0.198, 0.9633], ["Si", 0.0343, 0.51, 0.7518], ["O", 0.3144, 0.0484, 0.9175], ["Si", 0.004, 0.8488, 0.8621], ["O", 0.5625, 0.7818, 0.7131], ["O", 0.9812, 0.1895, 0.7133], ["O", 0.917, 0.3335, 0.6745], ["O", 0.6174, 0.7624, 0.8972], ["O", 0.3533, 0.6364, 0.6179], ["O", 0.6559, 0.3555, 0.9615], ["O", 0.328, 0.2961, 0.9183], ["Ta", 0.8753, 0.7397, 0.6875], ["Si", 0.3844, 0.5872, 0.9424], ["O", 0.5458, 0.6647, 0.8048], ["O", 0.1608, 0.7187, 0.9297], ["O", 0.7558, 0.2452, 0.8837], ["O", 0.9076, 0.5112, 0.8644], ["N", 0.4192, 0.8451, 0.8986], ["O", 0.8916, 0.0964, 0.8907], ["O", 0.0628, 0.9477, 0.7958], ["O", 0.5473, 0.0491, 0.6213], ["N", 0.3057, 0.1965, 0.8182], ["N", 0.991, 0.933, 0.7044], ["Si", 0.9391, 0.9923, 0.9048], ["Si", 0.9209, 0.5803, 0.834], ["N", 0.0943, 0.9259, 0.7236], ["O", 0.4819, 0.7542, 0.9427], ["Si", 0.5, 0.6731, 0.6316], ["O", 0.2556, 0.5756, 0.9631], ["O", 0.671, 0.9349, 0.9695], ["Si", 0.7358, 0.0002, 0.8313], ["O", 0.8628, 0.7294, 0.779], ["Ta", 0.8145, 0.3888, 0.6511], ["Si", 0.9936, 0.6823, 0.6318], ["Si", 0.5867, 0.063, 0.7794], ["O", 0.0764, 0.0036, 0.8472], ["Si", 0.9826, 0.1397, 0.6322], ["Ta", 0.0942, 0.5191, 0.9346], ["N", 0.5483, 0.5478, 0.6226], ["Si", 0.9053, 0.8231, 0.8073], ["O", 0.1235, 0.8177, 0.8743], ["Si", 0.7411, 0.0917, 0.8895], ["O", 0.4819, 0.6769, 0.665], ["O", 0.1966, 0.5789, 0.8646], ["O", 0.677, 0.8275, 0.7611], ["N", 0.6277, 0.843, 0.6219], ["Si", 0.5267, 0.6169, 0.8384], ["Si", 0.534, 0.82, 0.8784], ["Ta", 0.2174, 0.7365, 0.8931], ["Si", 0.1792, 0.4357, 0.8853], ["N", 0.458, 0.4935, 0.9572], ["O", 0.0029, 0.1212, 0.6649], ["Si", 0.5305, 0.1868, 0.6334], ["N", 0.3743, 0.4011, 0.7739], ["O", 0.2886, 0.572, 0.8149], ["Si", 0.318, 0.2938, 0.848], ["Si", 0.6806, 0.5224, 0.6326], ["N", 0.7582, 0.52, 0.6637], ["Si", 0.4987, 0.9054, 0.9328], ["O", 0.7293, 0.2172, 0.7841], ["O", 0.1861, 0.291, 0.9635], ["O", 0.6105, 0.3716, 0.7783], ["N", 0.8275, 0.6606, 0.9607], ["N", 0.6194, 0.9592, 0.8029], ["O", 0.1009, 0.6805, 0.7504], ["Si", 0.6561, 0.8293, 0.794], ["Ta", 0.5734, 0.0732, 0.7034], ["O", 0.1099, 0.2839, 0.6202], ["Si", 0.2622, 0.077, 0.7199], ["O", 0.0301, 0.3923, 0.8268], ["N", 0.8531, 0.6411, 0.7209], ["Si", 0.5533, 0.8338, 0.7433], ["N", 0.427, 0.9681, 0.9572], ["N", 0.6514, 0.9729, 0.8628], ["N", 0.0227, 0.3858, 0.8995], ["O", 0.1253, 0.8028, 0.6166], ["O", 0.3455, 0.2068, 0.8718], ["O", 0.8816, 0.4858, 0.9173], ["Si", 0.3068, 0.0241, 0.9517], ["Si", 0.7826, 0.0362, 0.947], ["Ta", 0.413, 0.2487, 0.7817], ["O", 0.8797, 0.9708, 0.936], ["O", 0.6686, 0.6541, 0.8543], ["O", 0.8851, 0.4643, 0.7657], ["O", 0.2138, 0.1706, 0.7015], ["N", 0.8859, 0.8386, 0.8863], ["N", 0.1545, 0.9466, 0.9693], ["Si", 0.7547, 0.3743, 0.7862], ["O", 0.3831, 0.1578, 0.6219], ["Si", 0.3339, 0.3204, 0.9514], ["O", 0.4391, 0.4498, 0.8405], ["Ta", 0.3287, 0.5385, 0.7781], ["O", 0.601, 0.2035, 0.6644], ["Si", 0.662, 0.9993, 0.6363], ["Ta", 0.9809, 0.7557, 0.7468], ["Si", 0.1544, 0.5498, 0.8312], ["O", 0.0116, 0.7387, 0.6636], ["O", 0.3896, 0.0597, 0.7066], ["O", 0.0072, 0.4387, 0.7218], ["N", 0.7967, 0.8897, 0.8155], ["Si", 0.7154, 0.7011, 0.8866], ["O", 0.1056, 0.071, 0.9017], ["O", 0.8342, 0.66, 0.6183], ["Si", 0.0464, 0.108, 0.6956], ["N", 0.2801, 0.5271, 0.9129], ["O", 0.3101, 0.1444, 0.7504], ["O", 0.8762, 0.1859, 0.9612], ["Si", 0.9168, 0.2906, 0.7065], ["O", 0.7422, 0.7899, 0.6767], ["O", 0.0684, 0.179, 0.8106], ["N", 0.5639, 0.9923, 0.7449], ["N", 0.1751, 0.3171, 0.8593], ["Si", 0.6046, 0.8087, 0.6812], ["O", 0.4622, 0.0946, 0.7867]]}, "definitions": "The barrier for holes is the channel's valence edge less the insulator's, and that for electrons is the insulator's conduction edge less the channel's. By our own rule, the glass's valence edge passes over one filled level for every 20 anions, which in oxides usually puts it 0.2 to 0.7 eV under the highest, and with nitrogen can put it further. Its conduction edge passes over up to as many empty levels that are spread over fewer than ten atoms.", "run_times": ["r²SCAN and HSE06 on the channel's crystal (4 atoms): 11 s on 16 vCPUs (Intel Xeon).", "melt, quench and vibrations of the glass with PET-MAD, 6 runs (113 atoms): 2,374 to 2,473 s each on 4 vCPUs (AMD EPYC).", "r²SCAN relaxation of the glass in the DFT code, 6 runs (113 atoms): 120 to 765 s each on 16 vCPUs (AMD EPYC, Intel Xeon).", "levels of the glass in the DFT code, once with HSE06 and twice with dielectric-dependent PBE0, 6 runs (113 atoms): 198 to 462 s each on 16 vCPUs (AMD EPYC, Intel Xeon).", "melt and quench of the insulator on the channel with PET-MAD, 10 runs (303 atoms): 1,534 to 1,923 s each on 16 vCPUs (AMD EPYC, Intel Xeon).", "r²SCAN relaxation of the stack in the DFT code, 10 runs (393 atoms): 356 to 1,031 s each on 16 vCPUs (AMD EPYC, Intel Xeon)."]}